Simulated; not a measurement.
{"formula": "TlCrP2S7", "space_group": "C2", "property": "magnetic ground state among collinear orders", "method": {"name": "r²SCAN", "program": "dft", "known_error": "On insulators without a U in our tests, it told rightly whether a magnet has a net moment or is an antiferromagnet in 124 of 135, missed measured ordered moments by 0.4 μB on average, and gave an order to 9 of 22 that really have none. Its competing phases and elements may have used any of our builds. Put on one zero, their energies agreed within 0.13 meV per atom in nine of ten, but about one magnetic run in fifty ended in another state."}, "notes": ["The moments are spins alone, and a site's is that within a sphere whose radius is about 0.4 of its atom's shortest bond.", "The values with spin–orbit coupling rest on a further run, with no atom moved and the spins started along c. All the others leave it out."], "caution": "Some of these results are doubtful; see the notes after them.", "values": {"magnetic_order": "antiferromagnetic", "kind_of_order_is_decided_in_this_method": true, "net_moment_μB_per_formula_unit": 0.0, "site_moments_μB": {"Cr": [2.72, -2.72]}, "with_spin_orbit": {"sizes_of_spin_moments_μB": {"Cr": 2.72}}, "without_it_on_the_same_k_points": {"sizes_of_spin_moments_μB": {"Cr": 2.72}}, "list_of_orders": [{"order": "the ground state's order (spins opposed in none of the Cr–Cr pairs at 6.37 Å and all at 6.46 Å)", "energy_meV_per_magnetic_atom": -6.2}, {"order": "spins opposed in all of the Cr–Cr pairs at 6.37 Å and all at 6.46 Å", "energy_meV_per_magnetic_atom": -6.1}, {"order": "spins opposed in none of the Cr–Cr pairs at 6.37 Å and half at 6.46 Å", "energy_meV_per_magnetic_atom": -4.6}, {"order": "spins opposed in all of the Cr–Cr pairs at 6.37 Å and half at 6.46 Å", "energy_meV_per_magnetic_atom": -4.1}, {"order": "parallel spins", "energy_meV_per_magnetic_atom": 0}]}, "structure": {"cell": {"a": 8.573, "b": 9.659, "c": 6.368, "beta": 96.98}, "sites": [["Tl", "2a", 0, 0, 0], ["Cr", "2b", 0, 0.6089, 0.5], ["P", "4c", 0.2022, 0.2625, 0.5787], ["S", "2b", 0, 0.1333, 0.5], ["S", "4c", 0.1453, 0.4366, 0.7259], ["S", "4c", 0.1628, 0.6373, 0.219], ["S", "4c", 0.1798, 0.779, 0.6762]], "relaxed_in": "r²SCAN", "starting_structure": "a calculated one from the Open Quantum Materials Database"}, "ground_state": {"method": "r²SCAN", "program": "dft", "energy_above_hull_meV_per_atom": 0}, "notes_on_the_results": {"notes": ["By their coarse meshes of k-points, the list's energies can be several meV off.", "Spins are parallel out to 6.37 Å, and opposed in all of the Cr–Cr pairs at 6.46 Å and in none at 8.57 Å. The spins form alternating (010) layers, 4.8 Å apart. With its spins parallel, the net moment is 3.00 μB per formula unit, which counts the spin outside the spheres too.", "This is the lowest state found from seven collinear starts. The list's distances and energies, per Cr, are from rougher runs with fewer k-points, on the structure relaxed from parallel spins. With the two compared states relaxed and with the full k-points, this state lies 6.4 meV per Cr below parallel spins. The list leaves out further states, from +0.1 up.", "Without a U, the gap in r²SCAN of a compound with moments on an open d shell can be several times too narrow."]}}